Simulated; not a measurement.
{"fragment": "CH3CH2CH2CH3", "formula": "C4H10", "face": "C54-TiSi₂(111)", "about": "Part of a network of reactions for the thermal atomic layer deposition of TiSi2 on itself. The slab was cut from the crystal at rev-vdW-DF2's lattice (a = 4.805, b = 8.267, c = 8.541 Å), and is 6.9 Å thick, with its lowest 42% of atoms held and Si outermost. In rev-vdW-DF2 it had the lowest surface energy of 26 endings of 9 low-index faces that aren't polar, each in its smallest cell, at chemical potentials midway between those of the film's equilibria with its two neighbouring solids. In rev-vdW-DF2's tests of this slab with Cl, CO and an adatom, a finer k-mesh than the energies' moved an energy of adsorption by up to 0.01 eV (1.1%), a wider cell (where the site was the same) by 0.006 eV (0.5%), and more held layers by 0.04 eV (3.5%), where the percentages are of those energies' mean size. The film is taken to be this form of the crystal, though it may grow in another, or be amorphous.", "method": "Plane-wave PAW DFT. rev-vdW-DF2 made the structures and vibrations, from starts that learned potentials proposed, and r²SCAN+rVV10, optB88-vdW and RPBE are single points on those structures. optB88-vdW is close kin to rev-vdW-DF2, so their agreement shows little, and RPBE has no dispersion, so it binds large fragments too weakly. A star marks what is adsorbed. Each fragment is alone in its cell on a clean face, where a film that grows is crowded and rough. Energies are electronic, with no zero-point energy unless they say so. The slab is Ti24Si48, with its lowest 30 atoms held, in a cell of 1.36 nm² by 25 Å, with a dipole correction. Its k-mesh is 2×2 shifted for structures and 3×3 for energies, which are extrapolated from a Gaussian smearing of 0.2 eV. Each energy had a search for lower electronic states. rev-vdW-DF2's also tested for a magnet, and the other methods have spin only where it found one. Free molecules and solids were relaxed in rev-vdW-DF2 too, in cells and meshes of their own, and each method has one cutoff for them and the slab. Atoms count as bonded within 1.22 times the sum of their covalent radii plus 0.1 Å, and hollows of different stacking aren't told apart. Wavenumbers are with the slab held still, so by the reduced mass the stretch of a bond to one of its atoms is too low, by up to about half where that atom is much the lighter.", "search": "The learned potential PET-MAD relaxed 112 starts, which were made by docking it at random sites. It then tried 64 changes to the lowest. Another learned potential relaxed 144 more starts. DFT relaxed 5 of the proposed structures.", "known_errors": ["Against 9 binding energies of H, O and small molecules on Ru, Rh and Ir, derived from measurements, the mean absolute error was 0.33 eV (29% of the mean size) in rev-vdW-DF2, 0.49 (43%) in r²SCAN+rVV10, 0.33 (29%) in optB88-vdW and 0.29 (25%) in RPBE. In rev-vdW-DF2, all of them were too strong. RPBE's error is mostly that of NH₃ and two alkanes, which it binds too weakly or not at all. In rev-vdW-DF2, 7 differences between them of over 0.2 eV (0.61 on average) were 25% off, and 100% had the right sign. So rev-vdW-DF2 missed our pass mark (0.2 eV and 25%, with differences under 50% off and 85% right in sign). Trends between faces are barely tested. No measured case had a halogen, a precursor or a large ligand, or was on Mo or a compound.", "A random 75 early fragments were searched again, about three times as hard and from another seed. In rev-vdW-DF2 that found a state over 0.1 eV lower (3% of a mean formation energy) in 6 of them, by at most 0.8 eV. The larger ones among them had had about 50 to 65 starts on PET-MAD, where later ones have 112."], "adsorption_energy_eV": {"reaction": "CH3CH2CH2CH3(g) → CH3CH2CH2CH3*", "rev-vdW-DF2": -0.37, "r²SCAN+rVV10": -0.37, "optB88-vdW": -0.47, "RPBE": 0.19, "range": "0.66 eV, 189% of their mean size (0.10 eV without RPBE)", "signs": "differ, but only by RPBE's"}, "formation_energy_eV": {"reaction": "4 CH4(g) → CH3CH2CH2CH3* + 3 H2(g)", "rev-vdW-DF2": 1.58, "r²SCAN+rVV10": 1.85, "optB88-vdW": 1.49, "RPBE": 2.58, "range": "1.09 eV, 58% of their mean size (0.36 eV without RPBE)", "signs": "agree"}, "desorption": {"about": "Whole, by detailed balance with an ideal gas, assuming that every collision sticks with no barrier, on 15 sites a nm². It may react sooner. The adsorbate's atoms vibrate harmonically on a rigid slab, with imaginary modes and those under 50 cm⁻¹ raised to that, which understates the entropy of what is loosely bound.", "°C": [200, 300, 400], "rev-vdW-DF2_zero_point_change_on_adsorbing_eV": 0.01, "free_energy_of_adsorption_at_10_Pa_eV": {"rev-vdW-DF2": [0.73, 0.95, 1.17], "r²SCAN+rVV10": [0.74, 0.95, 1.17], "optB88-vdW": [0.64, 0.86, 1.07]}, "log10_rate_constant_per_s": {"rev-vdW-DF2": [11.9, 12.4, 12.7], "r²SCAN+rVV10": [11.9, 12.4, 12.7], "optB88-vdW": [10.8, 11.5, 12.0], "range": [1.1, 0.9, 0.7]}, "unbound_at_this_structure_or_too_weakly_bound_for_a_rate_in": ["RPBE"]}, "in_rev-vdW-DF2": {"bonded": "no bond to the slab", "bonds_to_the_slab_Å": "none, and the nearest contact is 3.09 Å", "own_bonds_Å": {"C1–C5": 1.53, "C5–C8": 1.53, "C8–C11": 1.53}, "bader_charge_e": -0.06, "bader_charges_e": {"C1": 0.02, "C5": 0.06, "C8": 0.05, "C11": 0.02}, "work_function_eV": {"clean": 4.68, "with_it": 4.6}, "largest_move_of_a_slab_atom_Å": 0.02, "wavenumbers_cm-1": "21 34 42 55 67 72 137 227 257 262 417 706 782 822 930 950 999 1048 1134 1162 1244 1278 1285 1340 1358 1360 1420 1429 1441 1441 1446 1451 2871 2901 2919 2923 2926 2940 2981 2984 2991 2997", "structure_Å": "C1 0.00 0.00 3.17; H2 -0.50 0.05 2.19; H3 0.37 -1.03 3.29; H4 -0.76 0.18 3.95; C5 1.13 1.02 3.26; H6 1.66 0.92 4.23; H7 1.88 0.81 2.48; C8 0.65 2.47 3.11; H9 0.11 2.57 2.15; H10 -0.10 2.68 3.89; C11 1.78 3.49 3.18; H12 2.32 3.42 4.14; H13 2.51 3.32 2.37; H14 1.40 4.52 3.08"}, "run_times": ["a search for a fragment's poses with the learned potential PET-MAD (86 atoms): 682 s on 16 vCPUs (AMD EPYC).", "relaxations with a learned potential, and not DFT (86 atoms): 20 s on one shared H100.", "rev-vdW-DF2 relaxation of a slab, 6 runs (72 to 86 atoms): 25 to 274 s each on 16 vCPUs (AMD EPYC).", "rev-vdW-DF2 single point on a slab, with a search for lower electronic states, 3 runs (72 to 86 atoms): 14 to 371 s each on 16 vCPUs (AMD EPYC).", "r²SCAN+rVV10 single point on a slab, with a search for lower electronic states, 2 runs (72 to 86 atoms): 85 to 102 s each on 16 vCPUs (AMD EPYC).", "optB88-vdW single point on a slab, with a search for lower electronic states, 2 runs (72 to 86 atoms): 27 to 55 s each on 16 vCPUs (AMD EPYC).", "RPBE single point on a slab, with a search for lower electronic states, 2 runs (72 to 86 atoms): 19 to 49 s each on 16 vCPUs (AMD EPYC).", "rev-vdW-DF2 force constants of an adsorbate by finite differences in the DFT code, 3 runs (86 atoms): 369 to 597 s each on 16 vCPUs (AMD EPYC)."]}